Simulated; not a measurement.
{"title": "Cl* + H* → HCl(g), at two top atoms that face each other across a trough (Si–Cl and Si–H) on otherwise H-covered Si(110)", "sort": "recombinative desorption", "process": "epitaxy on Si from the vapour, or its doping, pretreatment or contamination", "equation": "Cl* + H* → HCl(g)", "surface": "H-covered Si(110): unreconstructed. Each dangling bond bears H, except at the reacting site. The site is two top atoms that face each other across a trough (Si and Si), of which the first bears Cl and the second H. In the equation, * marks a group on the surface.", "series": [{"series": "recombinative desorption, as the site changes (reaction: Cl* + H* → HCl(g); crystal: Si; face: (110); cover of the other sites: H)", "what_changes": "the site", "here": "at two top atoms that face each other across a trough (Si–Cl and Si–H)"}, {"series": "recombinative desorption, as the reaction changes (crystal: Si; face: (110); cover of the other sites: H; site: two top atoms that face each other across a trough)", "what_changes": "the reaction", "here": "Cl* + H* → HCl(g), at two top atoms that face each other across a trough (Si–Cl and Si–H)"}, {"series": "recombinative desorption, as the crystal changes (reaction: Cl* + H* → HCl(g); face: (110); cover of the other sites: H; site: two top atoms that face each other across a trough)", "what_changes": "the crystal", "here": "Si, at two top atoms that face each other across a trough (Si–Cl and Si–H)"}, {"series": "recombinative desorption, as the site's atoms change (reaction: Cl* + H* → HCl(g); crystal: Si; face: (110); cover of the other sites: H; site: two top atoms that face each other across a trough)", "what_changes": "the site's atoms", "here": "at two top atoms that face each other across a trough (Si–Cl and Si–H)"}], "method": {"slab": "The slab has 5 atomic layers, and was built at the bulk's r²SCAN+rVV10 lattice constants. Its lowest layer is held, as is the underside's ending of H. The top's reconstruction and cover were chosen, and weren't tested against others. For this record DFT relaxed all but the 24 held atoms of the slab's 84 (Si₆₀H₂₃Cl), in a periodic cell of 11.53 by 10.87 Å at 90° (1.25 nm²) that is 22.5 Å high.", "dft": "Plane-wave PAW DFT in our DFT code, with a cutoff of 510 eV (around which the plane waves fade out), a 2×2 mesh of k-points shifted from Γ by 0.5 and 0.5 of a step, Gaussian smearing of 0.02 eV and a dipole correction. Each gas is one molecule in a box, at the same cutoff. Structures were converged on r²SCAN+rVV10's own forces, to 0.03 eV/Å unless a doubt says otherwise, by our optimiser, in which a learned potential only chooses the next point. Each energy is then a single point with a search for lower electronic states, magnetic ones included. The values in HSE06-D3(BJ), rev-vdW-DF2 and RPBE are such single points on r²SCAN+rVV10's structures, and not those methods' own minima or saddles. RPBE has no dispersion term, so can put a state that dispersion binds, as it does a large adsorbed molecule, far too high.", "search": "Paths were searched with the potential PET-MAD (PET-MAD-S 1.6, learned from r²SCAN without spin), with D3(BJ) added. From 1 choice of reacting atoms it relaxed 80 poses with the bonds half made, tried to climb from 1 of them to saddles, and drove the bonds from 10 other starts, and found 10 paths, repeats included. One of the lowest paths was then tried in DFT. Each saddle has a negative curvature in DFT, and was followed down on both sides. A lower path, or another reaction altogether, may exist.", "zero_point_terms": "They are harmonic, from the vibrations of 14 atoms at and around the reacting bonds, with all the others held. Each is for r²SCAN+rVV10's own states, and needn't suit a method whose value is between others."}, "known_errors": ["This sort of step missed our check against measurements. Against 6 measured barriers to the desorption of H₂ from Si, Ge and diamond, and of HCl and HBr from Ge, with zero-point terms added and the lowest of our mechanisms for each, r²SCAN+rVV10 was off by 0.33 eV on average (15% of their mean size), and too high in 4. On the same structures the error was 0.34 eV (15%) in HSE06-D3(BJ), 0.43 eV (19%) in rev-vdW-DF2, 0.49 eV (21%) in RPBE. Of 8 differences over 0.3 eV between those cases, r²SCAN+rVV10 had the right sign in 8, and was off by 0.63 eV (39%) on average. Most of the references rest on desorption peaks with an assumed prefactor, and are uncertain by about 15%. The largest misses, on diamond, are each for one mechanism. ", "In 94 random steps of this kind, a second search with two to four times the tries found a path more than 0.1 eV lower, or one with no barrier, in 6, where barriers averaged 1.0 eV. Six slower ones hadn't ended, and neither search can find a mechanism that wasn't among its routes.", "On our structures, mostly of non-metals, VASP's single points repeated 133 of r²SCAN+rVV10's barriers to 0.008 eV on average (1% of their mean size), and 159 reaction energies to 0.012 eV (1%). A finer k-mesh moved such values by under 0.01 eV on average (under 1%), and by 0.17 eV at most.", "Energies are electronic ones, extrapolated to no smearing, with no zero-point, thermal or entropy terms and no spin–orbit coupling. They hold for this slab and coverage, and the slab's size wasn't varied for this case."], "reacting_bonds": {"site_and_mechanism": "the two groups join and leave", "bonds_to_form": ["Cl84–H83"], "bonds_to_break": ["Si8–H83"], "bonds_free_to_break_or_stay": ["Si5–Cl84"]}, "outcome": "One saddle was found on the path. The path's largest rise is from the surface before the step to the products apart.", "values": [{"quantity": "barrier", "definition": "The energy of the saddle less that of the surface before the step.", "eV": {"r²SCAN+rVV10": 2.96, "HSE06-D3(BJ)": 2.96, "rev-vdW-DF2": 2.76, "RPBE": 2.71}, "agreement": "The slab's 3 methods with dispersion span 0.20 eV, or 7% of r²SCAN+rVV10's value.", "zero_point_term_to_add_eV": {"r²SCAN+rVV10": -0.13}}, {"quantity": "reverse barrier", "definition": "The energy of the saddle less that of the path's end.", "eV": {"r²SCAN+rVV10": 0.07, "HSE06-D3(BJ)": 0.1, "rev-vdW-DF2": -0.07, "RPBE": 0.1}, "agreement": "The slab's 3 methods with dispersion disagree on the sign, and span 0.17 eV.", "zero_point_term_to_add_eV": {"r²SCAN+rVV10": -0.06}}, {"quantity": "largest rise", "definition": "Each method's own largest rise from one state to a later one, between the reactants and the products, among the states that it calculated. In r²SCAN+rVV10 it's from the surface before the step to the products apart.", "eV": {"r²SCAN+rVV10": 3.12, "HSE06-D3(BJ)": 3.13, "rev-vdW-DF2": 3.07, "RPBE": 2.71}, "agreement": "The slab's 3 methods with dispersion span 0.06 eV, or 2% of r²SCAN+rVV10's value.", "zero_point_term_to_add_eV": {"r²SCAN+rVV10": -0.08}}, {"quantity": "reaction energy", "definition": "The energy of the products apart less that of the surface before the step. It's negative where the step releases energy. The surface after is the lowest of 3 relaxed forms.", "eV": {"r²SCAN+rVV10": 3.12, "HSE06-D3(BJ)": 3.13, "rev-vdW-DF2": 3.07, "RPBE": 2.61}, "agreement": "The slab's 3 methods with dispersion agree on the sign, and span 0.06 eV, or 2% of r²SCAN+rVV10's value. RPBE, without dispersion, has the same sign as r²SCAN+rVV10.", "zero_point_term_to_add_eV": {"r²SCAN+rVV10": -0.08}}, {"quantity": "reaction energy before anything leaves", "definition": "The energy of the path's end less that of the surface before the step.", "eV": {"r²SCAN+rVV10": 2.89, "HSE06-D3(BJ)": 2.86, "rev-vdW-DF2": 2.83, "RPBE": 2.61}, "agreement": "The slab's 3 methods with dispersion agree on the sign, and span 0.06 eV, or 2% of r²SCAN+rVV10's value. RPBE, without dispersion, has the same sign as r²SCAN+rVV10.", "zero_point_term_to_add_eV": {"r²SCAN+rVV10": -0.07}}, {"quantity": "desorption energy of what leaves", "definition": "The energy of the products apart less that of the path's end. It includes the surface's relaxation afterwards, and no barrier to it was searched for.", "eV": {"r²SCAN+rVV10": 0.22, "HSE06-D3(BJ)": 0.27, "rev-vdW-DF2": 0.24, "RPBE": -0.01}, "agreement": "The slab's 3 methods with dispersion agree on the sign, and span 0.05 eV, or 23% of r²SCAN+rVV10's value.", "zero_point_term_to_add_eV": {"r²SCAN+rVV10": -0.01}}], "rate_constants": {"about": "log₁₀ of rates in s⁻¹ over one saddle at one site, by harmonic transition-state theory. Each takes its method's energies, and r²SCAN+rVV10's quantum vibrations of the atoms that the zero-point terms cover, with those under 50 cm⁻¹ raised to that. The spread is that of the methods with dispersion. It isn't the whole error, since tunnelling, other paths, anharmonic motion and the other atoms' entropy are left out. None is given where a barrier is too low for the theory, or from a molecule that the method binds by under 3kT. They haven't been checked against measurements, and aren't rates of growth or etching.", "tables": [{"of": "From the surface before the step over the saddle. The products lie above this saddle, so the whole step can be far slower.", "rates": [{"celsius": 400, "log10_per_second": {"r²SCAN+rVV10": -7.5, "HSE06-D3(BJ)": -7.5, "rev-vdW-DF2": -6.0, "RPBE": -5.6}, "spread_in_decades": 1.5}, {"celsius": 600, "log10_per_second": {"r²SCAN+rVV10": -2.5, "HSE06-D3(BJ)": -2.5, "rev-vdW-DF2": -1.4, "RPBE": -1.1}, "spread_in_decades": 1.1}, {"celsius": 800, "log10_per_second": {"r²SCAN+rVV10": 0.6, "HSE06-D3(BJ)": 0.6, "rev-vdW-DF2": 1.5, "RPBE": 1.8}, "spread_in_decades": 0.9}, {"celsius": 1000, "log10_per_second": {"r²SCAN+rVV10": 2.8, "HSE06-D3(BJ)": 2.8, "rev-vdW-DF2": 3.5, "RPBE": 3.7}, "spread_in_decades": 0.7}]}, {"of": "Backwards from the path's end over the saddle. The molecule can desorb instead, so this doesn't rank gases by how readily they react.", "rates": [{"celsius": 400, "log10_per_second": {"r²SCAN+rVV10": null, "HSE06-D3(BJ)": 11.9, "rev-vdW-DF2": null, "RPBE": null}}, {"celsius": 600, "log10_per_second": {"r²SCAN+rVV10": null, "HSE06-D3(BJ)": 12.0, "rev-vdW-DF2": null, "RPBE": null}}]}]}, "states": {"about": "All of these are r²SCAN+rVV10's, unless a key names another method. An atom's number is its place in the cell, and a bonded neighbour is any atom within about 1.3 times the sum of the covalent radii, which at a saddle can be a mere contact. Energies count from the surface before the step, with any arriving gas far away. An imaginary wavenumber is from DFT's curvature along a direction that the optimiser's model gave, so its size is a lower limit. Stiff vibrations are the harmonic ones above 1300 cm⁻¹, of the atoms around the reacting bonds alone. Bader's charges are left out where their basins were doubtful, and on a slab with covalent bonds between like atoms, where their signs can mislead. Löwdin's are on another scale, and are too positive by the electrons that their orbitals miss, as their mean shows. Atoms' moments are Hirshfeld's. A slab's gap and edges are those of the whole thin slab at its k-points, surface states and underside included, so they aren't the material's own. Those points omit Γ, so they can overstate even the slab's gap, and serve only to compare states. Where a molecule has no bound empty level, its LUMO is a state of its box. The dipole is the whole cell's, and is positive where its positive end is on top.", "in_order": [{"state": "the surface before the step", "is": "a minimum", "energy_eV": 0.0, "lengths_Å": {"Cl84–H83": 2.99, "Si8–H83": 1.49, "Si5–Cl84": 2.09}, "stiff_vibrations_per_cm": [2148, 2149, 2154, 2158, 2177], "bonded_neighbours_Å": {"Si5": "Cl84 2.09, Si2 2.34, Si3 2.34, Si17 2.35", "Si8": "H83 1.49, Si10 2.34, Si11 2.35, Si20 2.35", "H83": "Si8 1.49", "Cl84": "Si5 2.09"}, "loewdin_charges_e": {"Si5": 0.37, "Si8": 0.14, "H83": -0.04, "Cl84": -0.25, "mean of all atoms": 0.04}, "gap_eV": {"r²SCAN+rVV10": 2.07, "HSE06-D3(BJ)": 2.51}, "band_edges_from_the_vacuum_eV": {"r²SCAN+rVV10": {"highest_filled": -5.46, "lowest_empty": -3.39}, "HSE06-D3(BJ)": {"highest_filled": -5.7, "lowest_empty": -3.19}}, "dipole_e_Å": -0.12}, {"state": "the path's start", "is": "a minimum", "energy_eV": 0.0, "lengths_Å": {"Cl84–H83": 2.99, "Si8–H83": 1.49, "Si5–Cl84": 2.09}}, {"state": "the saddle", "is": "a saddle", "energy_eV": 2.96, "lengths_Å": {"Cl84–H83": 1.38, "Si8–H83": 2.05, "Si5–Cl84": 3.17}, "angles_deg": {"Si8–H83–Cl84": 168, "Si5–Cl84–H83": 95}, "imaginary_wavenumber_per_cm": 350, "stiff_vibrations_per_cm": [2149, 2151, 2156, 2160], "bonded_neighbours_Å": {"Si5": "Si2 2.32, Si3 2.32, Si17 2.33", "Si8": "Si10 2.33, Si11 2.33, Si20 2.34", "H83": "Cl84 1.38", "Cl84": "H83 1.38"}, "loewdin_charges_e": {"Si5": 0.09, "Si8": -0.01, "H83": 0.16, "Cl84": -0.21, "mean of all atoms": 0.04}, "moments_muB": {"cell": 0.0, "Si5": 0.43, "Si8": -0.33}, "gap_eV": {"r²SCAN+rVV10": 0.28, "HSE06-D3(BJ)": 0.53}, "dipole_e_Å": -0.19}, {"state": "the path's end", "is": "a minimum", "energy_eV": 2.89, "lengths_Å": {"Cl84–H83": 1.32, "Si8–H83": 2.32, "Si5–Cl84": 3.91}, "stiff_vibrations_per_cm": [2152, 2153, 2157, 2161, 2348], "bonded_neighbours_Å": {"Si5": "Si2 2.33, Si17 2.33, Si3 2.33", "Si8": "Si20 2.33, Si11 2.33, Si10 2.33", "H83": "Cl84 1.32", "Cl84": "H83 1.32"}, "loewdin_charges_e": {"Si5": 0.04, "Si8": 0.01, "H83": 0.2, "Cl84": -0.21, "mean of all atoms": 0.04}, "moments_muB": {"cell": 0.0, "Si5": -0.56, "Si8": 0.46}, "gap_eV": {"r²SCAN+rVV10": 0.9, "HSE06-D3(BJ)": 1.22}, "dipole_e_Å": -0.24}, {"state": "the surface after the step", "is": "a minimum", "stiff_vibrations_per_cm": [2147, 2148, 2151, 2157], "bonded_neighbours_Å": {"Si5": "Si2 2.33, Si17 2.33, Si3 2.33", "Si8": "Si11 2.33, Si20 2.33, Si10 2.33"}, "loewdin_charges_e": {"Si5": 0.02, "Si8": 0.02, "mean of all atoms": 0.04}, "moments_muB": {"cell": 0.0, "Si8": 0.57, "Si5": -0.57}, "gap_eV": {"r²SCAN+rVV10": 1.2, "HSE06-D3(BJ)": 1.54}, "band_edges_from_the_vacuum_eV": {"r²SCAN+rVV10": {"highest_filled": -5.09, "lowest_empty": -3.89}, "HSE06-D3(BJ)": {"highest_filled": -5.28, "lowest_empty": -3.74}}, "dipole_e_Å": -0.02}, {"state": "the leaving gas", "is": "a molecule of HCl", "lengths_Å": {"Cl84–H83": 1.28}, "stiff_vibrations_per_cm": [2972], "bonded_neighbours_Å": {"H83": "Cl84 1.28", "Cl84": "H83 1.28"}, "loewdin_charges_e": {"H83": 0.28, "Cl84": -0.19, "mean of all atoms": 0.05}, "homo_lumo_gap_eV": {"r²SCAN+rVV10": 7.77, "HSE06-D3(BJ)": 8.29}}]}, "structures": {"about": "Positions in Å of the reacting groups and the atoms that hold them, with the vacuum along +z. The slab is periodic in its plane, so two bonded atoms may be printed a cell apart. The minima and saddles are r²SCAN+rVV10's.", "the path's start": "Si2 3.83 1.34 14.87; Si3 7.70 1.34 14.87; Si5 5.77 2.66 14.85; Si8 3.83 6.82 14.89; Si10 1.92 8.17 14.87; Si11 5.77 8.15 14.89; Si17 5.77 4.08 12.98; Si20 3.84 5.44 12.99; H83 3.79 5.97 16.11; Cl84 5.77 3.78 16.62", "the saddle": "Si2 3.83 1.37 14.89; Si3 7.71 1.36 14.88; Si5 5.77 2.63 14.78; Si8 3.83 6.84 14.84; Si10 1.91 8.15 14.89; Si11 5.76 8.14 14.89; Si17 5.77 4.09 12.97; Si20 3.84 5.44 12.97; H83 4.30 5.50 16.32; Cl84 4.86 4.54 17.15", "the path's end": "Si2 3.85 1.39 14.90; Si3 7.69 1.38 14.89; Si5 5.77 2.69 14.84; Si8 3.85 6.86 14.78; Si10 1.91 8.14 14.89; Si11 5.78 8.15 14.89; Si17 5.77 4.08 12.97; Si20 3.84 5.42 12.95; H83 4.14 5.56 16.68; Cl84 4.44 4.90 17.78"}, "run_times": ["relaxations with the learned potential PET-MAD and D3(BJ) (84 atoms): 16 s on 8 vCPUs (Intel Xeon).", "search for the step's paths with the learned potential PET-MAD and D3(BJ) (84 atoms): 323 s on 16 vCPUs (AMD EPYC).", "r²SCAN+rVV10 relaxation in our DFT code, with the learned potential PET-MAD choosing the steps, 6 runs (82 to 84 atoms): 53 to 118 s each on 16 vCPUs (AMD EPYC).", "r²SCAN+rVV10 single point in our DFT code, with a search for lower electronic states, 10 runs (82 to 84 atoms): 91 to 244 s each on 16 vCPUs (AMD EPYC, Intel Xeon).", "r²SCAN+rVV10 search for saddles and their ends in our DFT code, with the learned potential PET-MAD choosing the steps (84 atoms): 2,980 s on 16 vCPUs (AMD EPYC).", "r²SCAN+rVV10 relaxation of a molecule in our DFT code, with the learned potential PET-MAD choosing the steps (2 atoms): 28 s on 8 vCPUs (AMD EPYC).", "r²SCAN+rVV10 single point of a molecule in our DFT code, with a search for lower electronic states (2 atoms): 26 s on 8 vCPUs (AMD EPYC).", "rev-vdW-DF2 single point of a molecule in our DFT code, with a search for lower electronic states (2 atoms): 19 s on 8 vCPUs (Intel Xeon).", "RPBE single point of a molecule in our DFT code, with a search for lower electronic states (2 atoms): 13 s on 8 vCPUs (Intel Xeon).", "HSE06-D3(BJ) single point of a molecule in our DFT code, with a search for lower electronic states (2 atoms): 22 s on 8 vCPUs (Intel Xeon).", "rev-vdW-DF2 single point in our DFT code, with a search for lower electronic states (84 atoms): 51 s on 16 vCPUs (AMD EPYC).", "RPBE single point in our DFT code, with a search for lower electronic states (84 atoms): 34 s on 16 vCPUs (AMD EPYC).", "HSE06-D3(BJ) single point in our DFT code, with a search for lower electronic states (84 atoms): 14 s on one H200.", "rev-vdW-DF2 single points on 3 structures in our DFT code, with a search for lower electronic states (84 atoms): 244 s on 16 vCPUs (AMD EPYC).", "RPBE single points on 3 structures in our DFT code, with a search for lower electronic states (84 atoms): 254 s on 16 vCPUs (AMD EPYC).", "HSE06-D3(BJ) single points on 3 structures in our DFT code, with a search for lower electronic states (84 atoms): 37 s on one H200.", "r²SCAN+rVV10 force constants by finite differences in our DFT code, 4 runs (82 to 84 atoms): 626 to 2,818 s each on 16 vCPUs (AMD EPYC, Intel Xeon).", "r²SCAN+rVV10 force constants by finite differences in our DFT code (2 atoms): 51 s on 8 vCPUs (Intel Xeon)."]}